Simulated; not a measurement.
{"formula": "ZrNi2", "space_group": "Cmcm", "property": "optical response and colour of a metal", "method": {"name": "r²SCAN", "program": "dft", "known_error": "In our tests on 21 metals, its reflectance near 633 nm missed the measured one by 4 percentage points in the median, but by 19 to 28 in copper, TiN and AuAl₂, and in an earlier test by 38 in VN."}, "notes": ["The spectrum is that of independent particles, without local fields or spin–orbit coupling. The free electrons' damping isn't calculated, but taken as 0.1 eV. The transitions between bands are smeared by 0.1 eV, and their lifetimes, which would smooth peaks and dips, are left out.", "A reflectance is a flat surface's at normal incidence, and the colour is that of its mirror reflection in daylight. They and ε are means over polarisations. The film is free-standing and has that mean ε, and the sunlight is AM1.5G. The sphere is far smaller than the wavelength, and a value for a range is a mean over photon energy.", "The lowest plasmon is taken as the first energy at which ε₁ rises through zero with an ε₂ under 2, or under 5 if that zero is sharp. The strongest peak of energy loss can lie far higher. Over 8 eV ε₁ often grazes zero, so the plasmon can be many eV wide, and another zero could have counted. Its energy hasn't been tested against measurement."], "structure": {"cell": {"a": 3.883, "b": 8.765, "c": 4.993}, "sites": [["Zr", "4c", 0, 0.3024, 0.25], ["Ni", "4a", 0, 0, 0], ["Ni", "4c", 0, 0.5957, 0.25]], "relaxed_in": "r²SCAN", "starting_structure": "a calculated one from the Alexandria database"}, "values": {"unscreened_plasma_energy_of_free_electrons_eV": 3.78, "least_unscreened_plasma_energy_over_polarisations_eV": 2.97, "polarisation_of_plasmon_and_onset": "along a", "lowest_plasmon_eV": 15.89, "interband_onset_eV": null, "reflectance_percent": {"450 nm": 60, "550 nm": 58, "633 nm": 61, "650 nm": 62}, "permittivity_at_633_nm": {"ε1": -4.0, "ε2": 24}, "interband_ε2": {"0.5 eV": 90, "0.75 eV": 55, "1 eV": 42, "1.25 eV": 43, "1.5 eV": 33, "2 eV": 23, "3 eV": 14, "5 eV": 9.0}, "plasmonic_quality_−ε1/ε2_at_633_nm": 0.17, "colour_CIELAB": {"L*": 81, "a*": 1, "b*": 0, "C*": 1}, "sunlight_absorbed_by_an_opaque_piece_percent": 36, "daylight_through_a_10_nm_film_percent": 19, "width_of_hyperbolic_range_eV": 0.0, "absorption_of_a_small_sphere_in_water_um2_per_um3": {"400 to 700 nm": 14, "700 to 1350 nm": 3.9}, "mean_interband_ε2_from_800_to_2500_nm": 49}, "ground_state": {"method": "r²SCAN", "program": "dft", "energy_above_hull_meV_per_atom": 17, "magnetic_order": "none"}, "notes_on_the_results": {"notes": ["The free electrons' plasma energy is 3.78 eV (4.2 along a, 3.0 along b and 4.1 along c). The plasmon is given for light polarised along a, where the crystal conducts best. With the transitions between bands, the lowest plasmon lies at 15.89 eV, where that polarisation's ε₁ rises through zero and ε₂, with the free electrons' part, is 0.91.", "For light polarised along a, the ε₂ of the transitions between bands is already over 1 at 0.3 eV, the lowest energy that is looked at, so no onset is given. A clear window, in which it stays under 1 just above the plasmon, is looked for only where the plasmon lies under 5 eV.", "At 633 nm, by axis, ε is −9.1 + 18i along a, 4.0 + 28i along b and −7.0 + 25i along c. Depending on the polarisation, it reflects 64% along a, 57% along b and 63% along c, a contrast of 7 points.", "The absorption of a small sphere of it in water has no strong, clear peak between 0.5 and 5 eV, but rises to 59 μm² per μm³ by 5 eV. The sphere's plasmon needs ε₁ near −3.5 and a small ε₂.", "From 0.90 eV to 2.46 eV, ε₁ is negative for one polarisation and positive for another, and that is the widest of several such stretches. But to count as hyperbolic it has to be larger in size than ε₂ in both, and no such range is 0.05 eV wide. Within that stretch it comes nearest at 1.76 eV, where ε is −12 + 24i along a, 6.1 + 28i along b and −11 + 28i along c."]}, "run_times": {"this_property": ["r²SCAN single point with independent-particle optics (6 atoms, 672 k-points, 336-point k-mesh for the optics, 106 bands, k·p interpolation between the k-points): 2.5 min on 4 vCPUs (Intel Xeon)."]}}